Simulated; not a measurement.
{"formula": "Sr2BiVO6", "space_group": "Cmc2_1", "property": "Bader charges", "method": {"name": "r²SCAN, with Bader's analysis of the density", "program": "our DFT code", "known_error": "In our tests on over 100 crystals, our DFT code's and VASP's mean charges of an element differed by 0.01 e in the median, and by about 0.3 e at most, in perchlorates, where our DFT code's match a calculation with all the electrons."}, "notes": ["Sites are numbered by element in the order of the structure's list, and are given only where an element's atoms differ by 0.05 e or more.", "A Bader charge is not an oxidation state: in a salt it's usually smaller, and in an alloy it also counts how the atoms share the space.", "Our own script averages the atoms' charges, and gives any maximum of the density on a bond between two like atoms of a non-metal or metalloid to those atoms.", "The values leave out spin–orbit coupling.", "The remaining notes are on the crystal's structure and ground state.", "With spin–orbit coupling a gap in r²SCAN is usually too narrow, so it needn't be nearer the real one than the gap without."], "values": {"mean_charges_e": {"Sr": 1.65, "Bi": 1.87, "V": 2.22, "O": -1.23}, "charges_of_unlike_sites_e": {"O1": -1.19, "O2": -1.19, "O3": -1.32, "O4": -1.17}, "mean_basin_volumes_Å3": {"Sr": 17.2, "Bi": 21.8, "V": 7.7, "O": 16.9}}, "structure": {"cell": {"a": 9.411, "b": 12.299, "c": 5.716}, "sites": [["Sr", "8b", 0.1968, 0.1094, 0], ["Bi", "4a", 0, 0.4164, 0.0179], ["V", "4a", 0, 0.1846, 0.4513], ["O", "4a", 0, 0.0552, 0.336], ["O", "4a", 0, 0.1874, 0.7507], ["O", "8b", 0.1431, 0.4951, 0.7572], ["O", "8b", 0.1475, 0.2456, 0.3352]], "relaxed_in": "r²SCAN", "starting_structure": "a calculated one from the Open Quantum Materials Database"}, "ground_state": {"method": "r²SCAN", "program": "our DFT code", "energy_above_hull_meV_per_atom": 0, "magnetic_order": "none"}, "notes_on_the_results": {"notes": ["The remaining notes are on the crystal's structure and ground state.", "Without spin–orbit coupling, a wide gap in r²SCAN of an oxide of Bi is typically within about 10% of the measured edge of absorption."]}, "run_times": {"this_property": ["Our DFT code, r²SCAN single point with Bader charges (20 atoms, 120 k-points): 54 s on 4 vCPUs (AMD EPYC)."]}}